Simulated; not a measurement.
{"molecule": "AlH(NEtMe2)", "what": "The cross section and rate for the ionisation of (ethyldimethylamine)hydridoaluminium by electrons, with its polarisability, in the gas", "formula": "C4H12AlN", "ligands": {"NEtMe2": "ethyldimethylamine"}, "about": "Each species is calculated as one molecule in vacuum, in its lowest form found. Molecules are chosen to fill series, and some have never been made.", "series": ["The ions of AlHL (L neutral), in the gas", "The ions of AlHₙ(NEtMe2), in the gas"], "method": {"structure": "The lowest form found of the neutral, a singlet, from starts that the learned potential OrbMol-v2 proposed. It was relaxed in ωB97X-D3(BJ), in PySCF.", "cross_section": "The binary-encounter-Bethe (BEB) model of Kim and Rudd (Phys. Rev. A 50, 3954), a formula with no fitted constant, on the binding and kinetic energies of Hartree–Fock orbitals from PySCF 2.15.1. Those are in def2-TZVP. The level with the largest share (96%) of the orbital that ωB97X-D3(BJ)'s ion lacks is moved to ωB97M-V's vertical ionisation energy, as is any that lies above that, and the others keep Hartree–Fock's energies, which are often too deep. The rates depend strongly on those levels, so they're rougher than the peak. It's the total over all the ions that a collision gives, but leaves out excitation followed by autoionisation. Orbitals of like energies are listed together. Atoms beyond Ne have that basis uncontracted, and SBKJC core potentials, after Huo and Kim (Chem. Phys. Lett. 319, 576). Ionisation from those cores is left out.", "on_G₀W₀'s_levels": "The same sum, on ωB97X-D3(BJ)'s orbitals in that basis, with their binding energies from PySCF's G₀W₀ (density-fitted, by analytic continuation), and with no level moved. Each estimates a band of the photoelectron spectrum, without spin–orbit coupling, though beyond about 20 eV a real band often breaks up into satellites. Levels that DFT puts deeper than 40 eV only keep DFT's energies, and are marked so. A level's make-up is Löwdin's, in the free atoms' orbitals.", "dipole_and_polarisability": "ωB97M-V without its VV10 term, in PySCF, with all electrons in x2c-TZVPPall and diffuse functions. The polarisability is the electronic part alone, from the dipole in small static fields."}, "checks_against_measurements": ["On 13 measured peak cross sections of main-group molecules (etchants, CO2 and halides of Si, Ga, Ge and Sn), BEB on Hartree–Fock's levels is off by a mean of 1.54 Å² (20.6%), and it misses the limits that were set beforehand (20% in values, 50% in their differences, and 85% of those with the right sign). Its mean signed error is -9.8%, and its largest is 3.71 Å². Its differences between related molecules are 38% off, and 10 of the 11 that are clearly not zero have the right sign. On those 13, BEB on G₀W₀'s levels is off by 22.7%, and misses the limits too. On 7 more (alcohols, oxides of nitrogen and C2H2), which are too few to judge, the two are off by 12.5% and 20.6%, or 16.1% and 19.5% with a rough value for SiMe4.", "The rates, and the cross sections away from the peak, aren't checked.", "On 240 measured photoelectron bands up to 20 eV, of 50 small closed-shell molecules with no metal (matched in order), G₀W₀ is off by a mean of 0.24 eV (1.6%) and at most 1.0 eV, which passes the limit of 3% that was set beforehand. On 58 measured first bands of closed shells, many with heavy atoms, G₀W₀ is off by a mean of 0.15 eV (1.3%) and at most 0.5 eV, which passes the limit of 3% that was set beforehand. Radicals' aren't checked.", "On 16 measured polarisabilities (of hydrides, halides, three metallocenes and OsO4), ωB97M-V is off by a mean of 0.31 Å³ (3.6%), which passes the limit of 6% that was set beforehand, as do its trends. It had no case like this one, so this counts as unchecked."], "vertical_ionisation_energy_eV": {"ωB97M-V": 6.51, "PBE0-D3(BJ)": 6.35, "r²SCAN-D4": 6.26, "B2GP-PLYP-D3(BJ)": 6.37, "CCSD(T)": 6.54}, "Hartree–Fock_orbitals_[binding_eV,kinetic_eV,electrons]": [[6.3, 9.7, 2, "moved to the ionisation energy"], [10.9, 25.3, 2], [13.1, 24.8, 2], [13.8, 32.3, 2], [14.1, 37.4, 2], [14.5, 31.3, 2], [14.9, 31.0, 2], [15.5, 29.1, 2], [15.8, 28.3, 2], [16.7, 27.4, 2], [17.8, 31.4, 2], [18.4, 29.8, 2], [19.0, 26.3, 2], [22.4, 36.2, 2], [24.7, 37.3, 2], [26.8, 36.8, 2], [28.4, 36.6, 2], [34.7, 46.0, 2], [306.6, 435.9, 8], [424.9, 601.9, 2]], "BEB_cross_section_Å²": {"8 eV": 1.06, "10 eV": 2.32, "12 eV": 3.39, "15 eV": 4.98, "20 eV": 8.38, "30 eV": 13.2, "50 eV": 16.8, "70 eV": 17.2, "100 eV": 16.3, "200 eV": 12.5, "500 eV": 7.2, "1000 eV": 4.32}, "its_peak": {"eV": 66, "Å²": 17.2}, "BEB_rate_coefficient_for_Maxwellian_electrons_m³_per_s": {"kT = 2 eV": {"value": 2.5e-15, "with_the_methods'_highest_and_lowest_ionisation_energies": [2.4e-15, 3e-15]}, "kT = 3 eV": {"value": 1e-14, "with_the_methods'_highest_and_lowest_ionisation_energies": [1e-14, 1.2e-14]}, "kT = 5 eV": {"value": 4e-14, "with_the_methods'_highest_and_lowest_ionisation_energies": [4e-14, 4.4e-14]}, "kT = 10 eV": {"value": 1.5e-13, "with_the_methods'_highest_and_lowest_ionisation_energies": [1.5e-13, 1.6e-13]}}, "on_G₀W₀'s_levels": {"G₀W₀_levels_[binding_eV,kinetic_eV,electrons,make-up]": [[6.6, 10.8, 2, "43% Al 3p, 39% Al 3s"], [10.1, 28.6, 2, "41% H 1s, 31% N 2p"], [12.1, 22.6, 2, "35% H 1s, 31% Al 3s"], [13.0, 32.3, 2, "53% C 2p, 41% H 1s"], [13.3, 38.0, 2, "57% C 2p, 23% H 1s"], [13.7, 31.9, 2, "57% C 2p, 34% H 1s"], [14.0, 31.5, 2, "59% C 2p, 36% H 1s"], [14.7, 29.4, 4, "60% C 2p, 34% H 1s"], [15.6, 27.8, 2, "61% C 2p, 29% H 1s"], [16.5, 32.4, 2, "51% C 2p, 21% H 1s"], [17.1, 30.5, 2, "53% C 2p, 21% H 1s"], [17.4, 26.3, 2, "48% C 2p, 22% N 2p"], [20.2, 37.0, 2, "32% H 1s, 27% C 2p"], [22.1, 38.3, 2, "38% C 2s, 32% H 1s"], [23.7, 37.8, 2, "46% C 2s, 30% H 1s"], [24.9, 37.5, 2, "55% C 2s, 25% H 1s"], [29.6, 46.7, 2, "43% N 2s, 26% C 2s"], [280.6, 435.5, 8, "99% C 1s", "DFT's"], [393.7, 601.4, 2, "100% N 1s", "DFT's"]], "BEB_cross_section_Å²": {"8 eV": 0.936, "10 eV": 2.12, "12 eV": 3.29, "15 eV": 5.29, "20 eV": 9.27, "30 eV": 14.7, "50 eV": 18.5, "70 eV": 18.9, "100 eV": 17.9, "200 eV": 13.6, "500 eV": 7.79, "1000 eV": 4.67}, "its_peak": {"eV": 64, "Å²": 18.9}, "BEB_rate_coefficient_for_Maxwellian_electrons_m³_per_s": {"kT = 2 eV": 2.4e-15, "kT = 3 eV": 1e-14, "kT = 5 eV": 4.3e-14, "kT = 10 eV": 1.6e-13}, "agreement": "Its first level, at 6.59 eV, is 1% above ωB97M-V's vertical ionisation energy. Its peak is 10% above that on Hartree–Fock's levels, and its rate at kT = 3 eV is within 1% of theirs."}, "in_ωB97M-V": {"dipole_moment_D": 4.9, "mean_polarisability_Å³": 16.6}, "atoms_in_ωB97X-D3(BJ)_Å": "Al 0.000 0.000 0.000; H 0.294 -1.214 1.113; C -0.231 1.404 2.980; C -1.405 0.486 2.673; N -1.753 0.457 1.236; C -2.669 -0.656 0.953; C -2.357 1.722 0.793; H 0.667 1.097 2.419; H -0.443 2.458 2.749; H 0.016 1.341 4.051; H -1.139 -0.542 2.952; H -2.299 0.781 3.259; H -3.638 -0.521 1.466; H -2.207 -1.597 1.282; H -2.852 -0.710 -0.132; H -1.650 2.549 0.930; H -3.285 1.935 1.355; H -2.584 1.656 -0.280", "run_times": ["ωB97X-D3(BJ) relaxations of a neutral species, with its vibrations, and its single points in four functionals and with spin–orbit coupling, and its ions at that structure, its Hartree–Fock orbitals and its dipole in small fields, in PySCF (18 atoms): 350 s on 8 vCPUs (Intel Xeon).", "ωB97X-D3(BJ) single points of a neutral and its cation, with the neutral's Hartree–Fock orbitals and G0W0 levels, in PySCF (18 atoms): 115 s on 4 vCPUs (AMD EPYC)."]}